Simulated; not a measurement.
{"formula": "KNaCdO2", "space_group": "C2/m", "property": "electric field gradients and quadrupole couplings", "method": {"name": "r²SCAN", "program": "dft", "known_error": "In our tests on 74 crystals, 83 quadrupole couplings of various elements lay typically 10% from the measured ones, and within 25% four times in five, though small ones can be far off."}, "notes": ["The gradients are for atoms at rest. Vzz is the tensor's principal value of largest size. A coupling is the size of eQVzz/h, for the isotope's tabulated quadrupole moment Q (Stone, IAEA, INDC(NDS)-0833, 2021). A site's number counts its element's sites in the structure's order.", "The remaining notes are on the crystal's structure and ground state.", "The gap of an oxide of Zn, Cd, In or tetravalent Sn in r²SCAN is often half the real one."], "caution": "The crystal's structure or ground state is in some doubt; see the notes after the results.", "values": {"sites": {"K": {"Vzz_1e21_V_per_m2": -2.37, "asymmetry": 0.7, "isotope": "39K", "quadrupole_coupling_size_MHz": 3.45, "highest_NQR_line_MHz": 1.86}, "Na": {"Vzz_1e21_V_per_m2": 1.17, "asymmetry": 0.52, "Vzz_axis": "towards a neighbouring O", "isotope": "23Na", "quadrupole_coupling_size_MHz": 2.93, "highest_NQR_line_MHz": 1.53}, "Cd": {"Vzz_1e21_V_per_m2": 31.3, "asymmetry": 0.32}, "O1": {"Vzz_1e21_V_per_m2": 5.6, "asymmetry": 0.79, "isotope": "17O", "quadrupole_coupling_size_MHz": 3.47, "highest_NQR_line_MHz": 0.95}, "O2": {"Vzz_1e21_V_per_m2": 8.27, "asymmetry": 0.58, "isotope": "17O", "quadrupole_coupling_size_MHz": 5.12, "highest_NQR_line_MHz": 1.45}}}, "structure": {"cell": {"a": 12.915, "b": 3.586, "c": 8.096, "beta": 107.57}, "sites": [["K", "4i", 0.1932, 0, 0.1454], ["Na", "4i", 0.1695, 0, 0.5354], ["Cd", "4i", 0.4727, 0, 0.2643], ["O", "4i", 0.1269, 0, 0.7953], ["O", "4i", 0.3593, 0, 0.6429]], "relaxed_in": "r²SCAN", "starting_structure": "a calculated one from the Alexandria database"}, "ground_state": {"method": "r²SCAN", "program": "dft", "energy_above_hull_meV_per_atom": 22, "magnetic_order": "none"}, "notes_on_the_results": {"notes": ["The remaining notes are on the crystal's structure and ground state.", "Another structure of this formula, one from our own calculations in space group C2/c, lies 21 meV per atom below the crystal."]}, "run_times": {"this_property": ["r²SCAN single point with electric field gradients (10 atoms, 240 k-points): 63 s on 4 vCPUs (Intel Xeon)."]}}